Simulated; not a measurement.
{"property": "adsorption energy", "adsorbate": "CO", "adsorbate_name": "carbon monoxide", "adsorbate_formula": "CO", "surface": "bare anatase TiO₂(001)", "series": ["Adsorption of CO on bare TiO₂ and SrTiO₃, changing the form and face", "Adsorption of CO on anatase TiO₂(001), changing how the surface is ended"], "definition": "The energy of the slab with one adsorbate, less those of the relaxed clean slab and the free adsorbate, so that a negative one means binding. It has no zero-point, thermal or spin–orbit term.", "method": "Plane-wave PAW DFT, with a dipole correction and Gaussian smearing of 0.01 eV, extrapolated to none. r²SCAN+rVV10 relaxed the slabs at a cutoff of 570 eV with a shifted 2×2 mesh. rev-vdW-DF2, RPBE-D3, HSE06-D3 and ωB97M-V are self-consistent single points on those structures, at 510 eV (570 for ωB97M-V). D3 is the dftd3 library's, with zero damping for RPBE and Becke–Johnson damping for HSE06. The free adsorbate is in a box, at Γ. The DFT code's cutoffs are the middle of a smooth edge, and its single points have its search for lower electronic states. The slab's runs have no spin, and that with the adsorbate was tested for a magnetic state.", "slab": "The slab was cut from the bulk crystal, with 4 trilayers, of which the lowest 2 are held. Its back is bare and relaxed. Its cell has 72 O and 36 Ti, and one adsorbate on one side, which is 0.78 per nm².", "search": "The learned potential PET-MAD with D3 proposed poses from 80 starts and 24 further moves. DFT took a few steps in 6 trials, and went on to relax 4. The search was for the whole molecule, and didn't look for its reactions, whose products may lie much lower. Starts were put in contact, so a barrier may lie between the gas and a structure here.", "known_errors": "Against 25 measured energies of small molecules on bare MgO, TiO₂ and ZnO, r²SCAN+rVV10 passed our check. It missed them by 0.12 eV on average (20% of their mean), always binding too strongly, and changes between like cases by 0.08 eV (23%). The other methods' errors in the energies were 9% in rev-vdW-DF2, 17% in RPBE-D3, 24% in HSE06-D3 and 19% in ωB97M-V. In 76 adsorptions of molecules on silicon and, less often, its oxide and nitride, mostly weak ones, the mean differences from our values corrected to CCSD(T) were 8% (0.05 eV) for r²SCAN+rVV10, 10% for rev-vdW-DF2, 12% for ωB97M-V, 15% for RPBE-D3 and 17% for HSE06-D3. In 70 random cases, two searches that were at least as thorough as this one differed by over 0.05 eV in five (by up to 1.2 eV, or about 50%), and in a sixth only one of them found a minimum with the molecule whole. So a lower structure is missed in a few per cent or more. In 25 cases, 1.3 to 2 times the area moved the energy by 0.02 eV on average (1%), and 0.19 at most. In 27 cases on nine crystalline faces, a slab half as thick again moved it by 0.01 eV on average (1%) and 0.08 at most, but on rutile TiO₂(110) the thickness moved it by up to 0.3 eV (12%).", "notes": ["This slab is the plain cut, which leaves out any reconstruction of the real clean face. An adsorbate can open its strained Ti–O–Ti bridges.", "The energies here count from a higher, metastable form."], "adsorption_energy_eV": {"r²SCAN+rVV10": -1.55, "rev-vdW-DF2": -1.32, "RPBE-D3": -1.01, "HSE06-D3": -1.63, "ωB97M-V": -1.17}, "agreement": "The 5 functionals agree on the sign. They span 0.62 eV, or 40% of r²SCAN+rVV10's value.", "in_r²SCAN+rVV10": {"geometry": {"about": "A bond here is a distance within 0.4 Å of the sum of two covalent radii, or 0.3 Å with H.", "binding": "Its C is bonded to 1 O and 1 Ti of the surface; its O is bonded to 1 Ti of the surface. Within the slab 1 Ti–O bond opened.", "bonds_to_the_surface": {"adsorbate C to surface Ti (which had bonds to 5 O)": {"ang": [2.08], "bond_index_ICOBI": [0.63]}, "adsorbate O to surface Ti (which had bonds to 5 O)": {"ang": [2.02], "bond_index_ICOBI": [0.58]}, "adsorbate C to surface O (which had bonds to 2 Ti)": {"ang": [1.28], "bond_index_ICOBI": [1.34]}}, "height_of_its_lowest_C_over_the_outermost_O_ang": 0.43, "its_most_changed_bonds_free_and_adsorbed_ang": {"C–O": [[1.126, 1.268]]}, "largest_move_in_the_slab_but_for_H_ang": {"O": 1.33}, "shortest_distance_to_its_periodic_images_ang": 10.38}, "parts_of_the_energy_eV": {"straining_the_slab": 2.8, "straining_the_adsorbate": 0.9, "joining_the_two_in_those_shapes": -5.25}, "rVV10's_term_within_the_whole_eV": -0.13, "bader_charges_e": {"net_on_the_adsorbate's_atoms": 0.14, "at_its_closest_bonds_before_and_after": {"adsorbate O": [-1.21, -1.16], "surface Ti (which had bonds to 5 O)": [2.29, 2.25], "adsorbate C": [1.21, 1.3], "surface O (which had bonds to 2 Ti)": [-1.1, -1.21]}}, "dipole_of_the_free_adsorbate_debye": 0.18, "shift_of_the_vacuum_level_on_adsorption_eV": 0.49, "vibrations": {"about": "Harmonic and unscaled. The slab is fixed but for atoms bonded to the adsorbate (unless 6.5 or more times as heavy as their partner), so some modes are partly the slab's. The zero-point change is with all of it fixed. The adsorbed list has only modes with over 12% of their kinetic energy on the adsorbate. Modes against the surface are rough, and those under 100 cm⁻¹ aren't listed.", "free_per_cm": [2196], "adsorbed_per_cm": [1480, 1296, 802, 461, 460, 367, 225, 199, 196, 105], "change_of_zero_point_energy_on_adsorption_eV": 0.11}, "other_relaxed_structures": [{"binding": "Its C is bonded to 1 O and 1 Ti of the surface; its O is bonded to 1 Ti of the surface. Within the slab 1 Ti–O bond opened.", "closest_bonds": ["adsorbate C to surface Ti (which had bonds to 5 O), 2.09 Å", "adsorbate O to surface Ti (which had bonds to 5 O), 2.03 Å"], "energy_from_the_same_zero_eV": -1.46}, {"binding": "Its O is bonded to 1 Ti of the surface; its C is bonded to 1 O of the surface. Within the slab 1 Ti–O bond opened.", "closest_bonds": ["adsorbate O to surface Ti (which had bonds to 5 O), 1.88 Å", "adsorbate C to surface O (which had bonds to 2 Ti), 1.30 Å"], "energy_from_the_same_zero_eV": -0.68}, {"binding": "It has become CO2 (with O from the slab, bonded to the surface's Ti). Within the slab 2 Ti–O bonds opened.", "energy_from_the_same_zero_eV": 0.23}], "structure": {"about": "In Å, from the slab's nearest atom, with z along the outward normal.", "cell_ang": [[11.325, 0.0, 0.0], [0.0, 11.325, 0.0], [0.0, 0.0, 25.0]], "adsorbate": ["C 0.00 1.22 -0.37", "O 0.00 2.20 0.45"], "nearest_atoms_of_the_slab": ["O 0.00 0.00 0.00", "Ti 0.00 3.03 -1.39", "Ti 0.00 -1.37 -1.41", "O -1.87 2.88 -1.82", "O 1.87 2.88 -1.82", "O 0.00 4.85 -0.80", "O 1.85 -1.00 -1.82", "O -1.85 -1.00 -1.82", "O 0.00 2.72 -3.40", "O 3.74 0.95 -0.94", "O -3.74 0.95 -0.94"]}}, "orbital_levels_from_the_vacuum_eV": {"about": "A thin slab's edges differ from a thick crystal's, and may be those of either face. An empty level within 1.2 eV of the vacuum is left out.", "r²SCAN+rVV10": {"clean_slab_over_the_whole_zone": {"highest_filled": -6.82, "lowest_empty": -4.43}, "free_adsorbate": {"highest_filled": -9.43, "lowest_empty": -1.61}, "clean_slab_on_the_mesh": {"highest_filled": -6.86, "lowest_empty": -4.22}, "with_the_adsorbate_on_the_mesh": {"highest_filled": -6.23, "lowest_empty": -4.72, "shares_of_those_on_the_adsorbate": [0.53, 0.0]}}, "HSE06": {"clean_slab_over_the_whole_zone": {"highest_filled": -7.5, "lowest_empty": -3.97}, "free_adsorbate": {"highest_filled": -10.32}, "clean_slab_on_the_mesh": {"highest_filled": -7.55, "lowest_empty": -3.75}, "with_the_adsorbate_on_the_mesh": {"highest_filled": -6.88, "lowest_empty": -4.29, "shares_of_those_on_the_adsorbate": [0.53, 0.0]}}}, "runs_below": "They are those on the slab with its adsorbate, and any that ran out of memory. The references' had like inputs, and are left out with their warnings. The first steps were stopped after six on purpose, which the DFT code can call a failure.", "run_times": ["search for poses with the learned potential PET-MAD-S 1.6.0 and D3 (110 atoms): 920 s on 16 vCPUs (AMD EPYC).", "r²SCAN+rVV10 first steps from several poses in the DFT code, 2 runs (110 atoms): 496 to 3,387 s each on 8 vCPUs (AMD EPYC, Intel Xeon).", "r²SCAN+rVV10 relaxation, 3 runs (110 atoms): 125 to 391 s each on 8 vCPUs (AMD EPYC, Intel Xeon).", "r²SCAN+rVV10 forces at displaced structures, for vibrations, in the DFT code (110 atoms): 1,402 s on 8 vCPUs (AMD EPYC).", "r²SCAN+rVV10 single point, 4 runs (110 atoms): 289 to 906 s each on 16 vCPUs (AMD EPYC, Intel Xeon).", "rev-vdW-DF2 and RPBE single points (110 atoms): 82 s on 8 vCPUs (AMD EPYC).", "run in the DFT code that needed more memory, 2 runs: 687 to 1,400 s each on 8 vCPUs (AMD EPYC).", "HSE06 single point (110 atoms): 1,250 s on 16 vCPUs (Intel Xeon).", "ωB97M-V single point (110 atoms): 5,600 s on 16 vCPUs (Intel Xeon)."]}